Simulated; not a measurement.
{"formula": "BaNi2Ga", "space_group": "R-3m", "property": "Bader charges", "method": {"name": "r²SCAN, with Bader's analysis of the density", "program": "our DFT code", "known_error": "In our tests on over 100 crystals, our DFT code's and VASP's mean charges of an element differed by 0.01 e in the median, and by about 0.3 e at most, in perchlorates, where our DFT code's match a calculation with all the electrons."}, "notes": ["A Bader charge is not an oxidation state: in a salt it's usually smaller, and in an alloy it also counts how the atoms share the space.", "Our own script averages the atoms' charges, and gives any maximum of the density on a bond between two like atoms of a non-metal or metalloid to those atoms.", "Electrons between the atoms, as in an electride, count as an atom's unless the density has a maximum there."], "structure": {"cell": {"a": 4.184, "c": 16.451}, "sites": [["Ba", "3a", 0, 0, 0], ["Ni", "6c", 0, 0, 0.1828], ["Ga", "3b", 0, 0, 0.5]], "relaxed_in": "r²SCAN", "starting_structure": "a calculated one from the Open Quantum Materials Database"}, "values": {"mean_charges_e": {"Ba": 1.15, "Ni": -0.51, "Ga": -0.13}, "mean_basin_volumes_Å3": {"Ba": 28.9, "Ni": 17.4, "Ga": 19.4}}, "ground_state": {"method": "r²SCAN", "program": "our DFT code", "energy_above_hull_meV_per_atom": 0, "magnetic_order": "none"}, "run_times": {"this_property": ["Our DFT code, r²SCAN single point with Bader charges (4 atoms, 2,560 k-points): 25 s on 4 vCPUs (AMD EPYC)."]}}